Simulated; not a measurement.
{"formula": "NaNO", "space_group": "P2_1/c", "property": "point defect", "of": {"defect": "interstitial H"}, "method": {"name": "r²SCAN supercell at one k-point, searched from several starting structures in PBEsol, corrected for its size, and set against HSE06's band edges", "program": "VASP 6.6.1, with our DFT code for the band edges and the permittivity, and pydefect 0.10.1 for the correction"}, "notes": ["Charges from +1 to −1 were calculated, in a supercell of 96 atoms whose images lie 11.0 Å apart. There, at one mean-value k-point, away from Γ, VASP relaxed 14 defect structures with PBEsol, and then, with r²SCAN, the best at each charge that the defect held. A relaxation stops, often at its first step in the second functional, once it is predicted to gain under 4 meV more in the first or 8 meV in the second, and that gain is counted. One that runs out of steps may have up to 50 meV left. The size correction (after Kumagai and Oba) uses a static permittivity of 5.4 to 9.2 by axis.", "Only its likeliest places were calculated, so a lower one may have been missed. Only the nearest neighbours are listed, so longer bonds may be left out.", "The remaining notes are on the crystal's structure and ground state.", "The gap in r²SCAN is typically 20 to 30% too narrow, by our tests."], "caution": "Some of these results are doubtful; see the notes after them.", "structure": {"cell": {"a": 5.087, "b": 9.138, "c": 6.034, "beta": 98.73}, "sites": [["Na", "4e", 0.1808, 0.0644, 0.2811], ["Na", "4e", 0.2886, 0.7487, 0.9356], ["N", "4e", 0.2837, 0.1715, 0.8435], ["N", "4e", 0.4043, 0.0716, 0.7528], ["O", "4e", 0.0271, 0.1526, 0.8626], ["O", "4e", 0.2704, 0.5495, 0.1783]], "relaxed_in": "r²SCAN", "starting_structure": "a calculated one from the Open Quantum Materials Database"}, "values": {"stable_charges": null, "transition_levels": null, "formation_energy_with_fermi_level_at_valence_band_top_eV": null, "formation_energy_with_fermi_level_in_mid_gap_eV": null}, "ground_state": {"method": "r²SCAN", "program": "our DFT code", "energy_above_hull_meV_per_atom": 72, "magnetic_order": "none"}, "notes_on_the_results": {"notes": ["The band edges are HSE06's, by our DFT code, 4.9 eV apart. Aligned by the mean electrostatic potential, HSE06's valence-band top lies 0.60 eV below r²SCAN's, and its conduction-band bottom 0.52 eV above r²SCAN's, whose gap is 3.77 eV with the supercell's settings. Unless it is said below, a deep level stays put while those edges move, so its depth changes by that edge's shift.", "The defect's levels aren't settled, since at a charge of −1 a run didn't finish or didn't settle.", "The study goes on without counting those runs of the defect, so none of the numbers below is settled. As the Fermi level rises through the gap, the defect's charge goes from +1 to 0, then −1. (+1/0) lies 1.70 eV above the valence-band top and 3.20 eV below the conduction-band bottom. (0/−1) lies 2.43 eV above the valence-band top and 2.46 eV below the conduction-band bottom. A missing state could only deepen the donor level.", "At a charge of +1, it has 2 O at 1.14 to 1.31 Å. At a charge of 0, with one unpaired electron and 87% of the atoms' spin on two N and one O, it has 1 O at 0.97 Å, and one N atom has moved 1.1 Å away from it. At a charge of −1, it has 1 O at 0.99 Å, and one N atom has moved 1.0 Å away from it.", "Formation energy, not settled: 1.82 eV with the Fermi level in mid-gap (0.14 eV at the valence-band top and −0.63 eV at the conduction-band bottom), with a chemical potential, counted from the element at 0 K, of −1.67 eV for H, in equilibrium with solid Na₂O from the Materials Project, solid Na₃NO₄ from the Materials Project and solid NaOH from the Materials Project. By these energies the crystal can't form from N₂ and O₂ at 1000 K and 1 bar (−1.03 eV for N and −1.10 eV for O), so, of the growths that its competing phases allow, the one that needs the least of those gases is taken, whether or not it is the best. Steam and other gaseous compounds are counted only as solids at 0 K, so in a crystal that hydrogen reduces easily the true energy is higher. Where the energy is below zero, the defect would form until it had moved the Fermi level. These energies put the crystal 68 meV per atom above its competing phases of other formulas, so it is taken as level with them, which narrows the chemical potentials' range or fixes them. From H₂ gas at 1000 K and 1 bar, whatever else that would form, H⁺ costs −0.82 eV with the Fermi level at the valence-band top.", "At a charge of 0 the defect can capture an electron from the conduction-band bottom, which frees 2.46 eV. Its luminescence isn't settled, since its levels aren't, so these numbers are only for information. The atoms then move, by 3.4 amu^½ Å in mass-weighted distance, and give 1.36 eV to phonons, so the emission peaks at 1.10 eV. Of that relaxation, 0.40 eV is the correction for the cell's size, mostly for the ions' polarisation beyond it. The motion and its forces are only those within the cell. By the forces that set off that motion, the phonons' mean energy is 106 meV, and so the Huang–Rhys factor is 13. That makes the band 0.89 eV wide at half its height in the cold, and 0.91 eV at 300 K. The two states' parabolas cross 0.22 eV up, which is the classical barrier to capture without light. Any error in HSE06's gap passes into these energies.", "At a charge of −1 at least one starting structure didn't settle, or rearranged the whole cell, and is left out."], "on_the_method": {"known_error": "This sort of defect wasn't checked systematically, but donors' levels deeper than 0.1 eV were 0.4 eV from measured ones on average, and anion vacancies' 0.6 eV; formation energies were 0.5 eV off for Schottky and Frenkel pairs, nearly all in halides, and a like calculation of neutral oxygen vacancies was 0.8 eV off."}}, "run_times": {"this_property": ["Our DFT code, r²SCAN single point (24 atoms, 40 k-points): 12 s on 4 vCPUs (AMD EPYC).", "Our DFT code, HSE06 single point with band energies (24 atoms, 24 k-points, bands at 2 k-points): 62 s on 16 vCPUs (AMD EPYC).", "Our DFT code, r²SCAN single point with band energies (24 atoms, 84 k-points, bands at 4 k-points): 8 s on 16 vCPUs (AMD EPYC).", "Our DFT code, r²SCAN DFPT Γ-point phonons, permittivity and Born charges with their ground state (24 atoms, 40 k-points, further k-points of its own for the field's response): 38 s on 16 vCPUs (AMD EPYC).", "pydefect, finite-size charge corrections, 18 runs: 2 to 3 s each on 4 vCPUs, summing to 38 s.", "Its runs, timed or not, include those on the perfect crystal, and any on an element, but not those behind its hull of competing phases."]}}